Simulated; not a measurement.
{"material": "amorphous SiO₂/largely crystalline HfO₂ with an oxide layer of 75% Al and 25% Nb", "family": "dipole layers between amorphous silica and largely crystalline hafnia", "design": {"dopant": "Nb", "codopant": "Al", "share": 75}, "added_cations_1e14_per_cm2": {"Al": 5.44, "Nb": 1.81}, "method": "Learned potentials made this structure. NEP89 quenched the two films, and PET-MAD relaxed them, and then, with every mass set to 25 u, melted the middle of the stack at 5000 K, held it at 3200 K for 4.5 ps, cooled it to 1400 K in 9 ps and then to 100 K, and relaxed it. r²SCAN at 500 eV (PAW, Γ point, dipole correction) then relaxed it for up to 12 steps, towards 0.12 eV/Å. Atoms tagged 0 stayed where the potentials put them, and those tagged 2 moved as one body. The undoped stacks' and crystalline oxides' values were calculated beforehand in the DFT code, with the same PAW files. A threshold shift is the vacuum step of a blank, which is the same stack with a layer of HfO₂, less this stack's.", "check_against_measurements": "This method missed its check: for six elements, differences between mean shifts were 0.32 V off, where 0.25 was allowed and predicting no change gives 0.44. That supports a large change's direction, and not its size. The other quantities are unchecked. Measured with Al alone, in other stacks: +40 mV for each 10¹⁴/cm² (Suarez-Segovia et al., IEEE Electron Device Letters), and +0.12 V for 0.56 nm of its oxide (Zheng et al., IEEE Transactions on Electron Devices, 2022). No measured shift was compared for Nb.", "limits": "There is no silicon channel, gate metal or fixed charge, and the layer was put at the interface by hand. The potentials have no explicit long-range electrostatics. PET-MAD's energies favour large dipoles more than r²SCAN's do, so it probably exaggerates differences between layers. The slab's free faces can set its gap. The melt's height is fixed by an assumed volume for each oxide, which the added thickness mostly repeats.", "note": "This is one small glass. Its step scatters from glass to glass by 0.6 to 1.2 V, depending on the layer, so only the mean of many is a prediction. A state's shares are as the DFT code divides it among the atoms, and another division would give other shares.", "zero_of_the_shifts": "The blank only adds HfO₂ to HfO₂, which should shift nothing, yet its vacuum step lies 0.26 ± 0.05 V from that of the stack with no layer, for an unknown cause. So the zero of these shifts is unsure by about that much, and those from the blank were mostly more negative than the measured ones.", "threshold_shift_of_all_cells_V": {"mean": 0.291, "standard_error": 0.074, "cells": 128, "mean_from_the_stack_with_no_layer": 0.556}, "r2SCAN": {"vacuum_step_hafnia_less_silica_eV": -0.721, "slab_gap_eV": 3.304, "highest_filled_state_shares": {"Si": 0.0, "O": 0.96, "Hf": 0.04, "Al": 0.0, "Nb": 0.0}, "lowest_empty_state_shares": {"Si": 0.0, "O": 0.37, "Hf": 0.11, "Al": 0.0, "Nb": 0.52}, "threshold_shift_V": -1.075, "largest_force_left_eV_per_angstrom": 0.084, "dopants": {"Al": {"effective_coordination_number": 3.71, "oxygen_bond_angstrom": 1.762, "share_of_its_oxygens_on_Si": 0.45, "share_of_its_oxygens_on_Hf": 0.55}, "Nb": {"effective_coordination_number": 4.53, "oxygen_bond_angstrom": 1.91, "share_of_its_oxygens_on_Si": 0.0, "share_of_its_oxygens_on_Hf": 1.0}}, "Si_O_Si_bridges": 43, "oxygens_on_one_Si": 10, "O_O_bonds": 0}, "structure_from_the_learned_potentials": {"cell_angstrom": [10.5, 10.5, 29.0], "elements": "Si O O Si O O Si O O O O O O O O O O O Si Si O Si O O O O Si Si O O Si O O Si Si O Si O Si Si O O O O Si Si O O O O O O O Si Si O O O Si Si Si O O Si O O O Si O O O Si O O O O Hf O O O O Hf O O O O Hf O O O O O O Hf O Hf O O Hf O O O O Hf Hf Hf Hf Hf O Hf Hf Hf Hf O Hf Hf Hf O Hf O O O O Hf O Hf O O O O O O O O O O Hf O O Hf O Hf O O Al O Al O O Al O O O Al O O O Al O Nb Al O O O Nb O", "tags": "0010011010001101100100001001101110110010011110000110110111001001011101011112112111121122221212222122122211212111212211221112211122121222112221121111111111111111111111", "positions_angstrom": [[9.808, 4.388, 6.236], [6.827, 3.411, 8.03], [8.528, 7.444, 10.06], [0.954, 9.727, 6.683], [6.502, 7.398, 5.687], [4.93, 6.498, 10.053], [3.006, 4.504, 9.445], [2.878, 5.903, 8.592], [6.261, 8.599, 13.643], [0.759, 0.532, 5.698], [5.803, 4.938, 6.239], [9.678, 7.114, 7.691], [5.005, 1.995, 12.616], [10.0, 1.353, 12.065], [9.866, 4.404, 7.851], [3.386, 8.514, 9.454], [6.959, 0.252, 12.176], [4.779, 7.23, 7.524], [6.358, 0.833, 6.671], [9.047, 1.943, 10.937], [8.28, 4.0, 5.842], [10.03, 7.358, 6.128], [0.396, 3.266, 5.743], [7.738, 0.859, 7.57], [5.718, 4.691, 12.476], [0.888, 8.255, 6.002], [6.811, 3.658, 6.433], [9.835, 8.022, 13.697], [4.709, 10.183, 11.167], [4.859, 0.7, 7.387], [0.003, 4.258, 9.323], [4.177, 6.88, 12.47], [6.381, 4.385, 10.192], [3.263, 0.778, 7.822], [5.792, 3.208, 9.256], [3.353, 4.751, 11.081], [3.914, 7.117, 8.868], [10.159, 9.804, 7.705], [5.632, 0.976, 11.534], [6.037, 6.415, 6.882], [4.265, 3.652, 8.849], [8.83, 9.189, 13.244], [5.849, 1.807, 10.091], [1.569, 3.811, 9.314], [4.618, 5.752, 11.465], [0.844, 1.93, 6.548], [7.196, 6.24, 8.041], [6.655, 10.052, 5.69], [10.175, 5.834, 5.561], [8.709, 3.248, 16.759], [10.371, 5.627, 10.198], [2.39, 1.992, 7.111], [10.008, 7.079, 12.375], [0.369, 1.914, 13.329], [7.415, 8.677, 6.084], [1.496, 5.36, 14.985], [8.187, 5.428, 11.788], [3.096, 0.664, 9.437], [9.21, 0.554, 8.217], [8.287, 7.394, 8.459], [7.135, 4.247, 11.591], [6.299, 2.237, 5.827], [8.869, 8.301, 5.44], [3.3, 9.848, 10.417], [10.222, 1.77, 7.748], [0.982, 3.361, 12.866], [7.795, 2.772, 11.737], [7.326, 9.808, 13.472], [7.6, 8.695, 7.727], [8.902, 0.742, 9.821], [2.43, 9.941, 7.351], [9.283, 6.417, 11.097], [2.268, 2.489, 16.877], [2.476, 9.206, 16.393], [3.764, 7.181, 14.956], [6.244, 9.141, 23.549], [6.778, 4.086, 16.71], [2.756, 6.311, 17.118], [2.746, 9.144, 23.55], [8.363, 5.712, 17.664], [9.766, 5.498, 19.791], [1.648, 7.537, 15.897], [6.381, 0.39, 19.873], [4.49, 6.738, 21.546], [0.593, 7.672, 17.587], [9.565, 2.864, 19.35], [4.488, 2.74, 23.122], [9.742, 6.702, 23.507], [0.992, 9.463, 21.737], [2.742, 3.889, 23.56], [0.9, 8.517, 14.029], [6.24, 1.448, 23.493], [6.422, 8.31, 19.712], [2.742, 0.078, 22.017], [0.984, 1.493, 21.537], [6.244, 0.079, 22.02], [4.488, 1.488, 21.537], [9.877, 2.066, 14.582], [9.743, 0.082, 22.023], [9.744, 9.146, 23.555], [9.378, 0.233, 19.754], [4.493, 9.461, 21.731], [7.992, 1.492, 21.541], [4.494, 7.994, 23.127], [3.189, 1.229, 18.121], [7.825, 1.678, 19.433], [0.99, 2.74, 23.127], [1.118, 6.589, 19.299], [6.237, 3.889, 23.55], [0.083, 9.706, 18.546], [8.051, 7.072, 19.448], [4.776, 6.766, 16.585], [7.995, 7.995, 23.128], [2.477, 8.014, 19.806], [6.24, 5.329, 22.026], [2.741, 5.33, 22.033], [4.644, 4.501, 19.307], [1.528, 0.876, 13.677], [0.993, 7.997, 23.132], [9.74, 1.45, 23.498], [6.247, 3.236, 15.054], [1.733, 0.171, 18.958], [6.351, 5.42, 19.98], [9.742, 5.332, 22.034], [7.996, 6.741, 21.545], [8.788, 1.163, 15.945], [9.83, 8.001, 19.636], [3.93, 2.693, 19.162], [7.993, 4.215, 21.74], [7.996, 9.463, 21.735], [4.329, 9.692, 18.922], [2.742, 6.702, 23.503], [4.576, 0.639, 16.783], [2.738, 1.447, 23.488], [0.991, 4.216, 21.745], [6.245, 6.699, 23.498], [6.303, 9.744, 18.104], [7.546, 0.766, 17.612], [4.488, 4.212, 21.735], [7.99, 2.743, 23.127], [9.74, 3.892, 23.559], [2.599, 4.343, 16.447], [4.69, 6.753, 18.62], [0.988, 6.743, 21.549], [5.094, 3.292, 13.754], [3.695, 9.591, 14.03], [2.039, 4.41, 13.632], [7.789, 8.24, 17.601], [10.029, 10.44, 16.796], [4.019, 9.788, 15.828], [3.54, 3.914, 14.377], [7.48, 0.183, 14.832], [6.619, 6.096, 15.956], [2.055, 9.811, 13.272], [2.789, 5.308, 19.886], [9.659, 3.181, 10.129], [2.211, 9.583, 11.555], [4.603, 8.09, 13.626], [9.335, 7.301, 15.092], [4.332, 8.099, 19.852], [8.132, 7.025, 16.362], [5.31, 8.705, 16.526], [6.658, 3.249, 18.544], [4.66, 4.576, 17.132], [9.665, 4.233, 18.212], [0.899, 4.74, 17.806]]}, "structure_after_r2SCAN": {"cell_angstrom": [10.5, 10.5, 29.0], "elements": "Si O O Si O O Si O O O O O O O O O O O Si Si O Si O O O O Si Si O O Si O O Si Si O Si O Si Si O O O O Si Si O O O O O O O Si Si O O O Si Si Si O O Si O O O Si O O O Si O O O O Hf O O O O Hf O O O O Hf O O O O O O Hf O Hf O O Hf O O O O Hf Hf Hf Hf Hf O Hf Hf Hf Hf O Hf Hf Hf O Hf O O O O Hf O Hf O O O O O O O O O O Hf O O Hf O Hf O O Al O Al O O Al O O O Al O O O Al O Nb Al O O O Nb O", "tags": "0010011010001101100100001001101110110010011110000110110111001001011101011112112111121122221212222122122211212111212211221112211122121222112221121111111111111111111111", "positions_angstrom": [[9.808, 4.388, 6.236], [6.827, 3.411, 8.03], [8.541, 7.455, 10.05], [0.954, 9.727, 6.683], [6.502, 7.398, 5.687], [4.972, 6.462, 9.975], [3.008, 4.513, 9.452], [2.878, 5.903, 8.592], [6.323, 8.753, 13.48], [0.759, 0.532, 5.698], [5.803, 4.938, 6.239], [9.678, 7.114, 7.691], [5.014, 2.047, 12.489], [10.066, 1.427, 11.996], [9.866, 4.404, 7.851], [3.399, 8.516, 9.442], [7.012, 0.336, 11.961], [4.779, 7.23, 7.524], [6.358, 0.833, 6.671], [9.04, 1.963, 10.912], [8.28, 4.0, 5.842], [10.03, 7.358, 6.128], [0.396, 3.266, 5.743], [7.738, 0.859, 7.57], [5.75, 4.775, 12.396], [0.888, 8.255, 6.002], [6.811, 3.658, 6.433], [9.893, 8.18, 13.473], [4.728, 10.182, 11.103], [4.859, 0.7, 7.387], [0.016, 4.25, 9.312], [4.274, 7.027, 12.329], [6.428, 4.391, 10.161], [3.263, 0.778, 7.822], [5.799, 3.233, 9.241], [3.34, 4.836, 11.107], [3.914, 7.117, 8.868], [10.159, 9.804, 7.705], [5.631, 1.008, 11.426], [6.037, 6.415, 6.882], [4.265, 3.652, 8.849], [8.866, 9.26, 12.896], [5.855, 1.807, 9.994], [1.584, 3.795, 9.317], [4.677, 5.811, 11.429], [0.844, 1.93, 6.548], [7.196, 6.24, 8.041], [6.655, 10.052, 5.69], [10.175, 5.834, 5.561], [8.709, 3.564, 16.47], [10.418, 5.639, 10.15], [2.39, 1.992, 7.111], [10.132, 7.117, 12.264], [0.469, 2.149, 13.16], [7.415, 8.677, 6.084], [1.585, 5.632, 14.578], [8.244, 5.462, 11.756], [3.107, 0.699, 9.422], [9.21, 0.554, 8.217], [8.287, 7.394, 8.459], [7.185, 4.29, 11.558], [6.299, 2.237, 5.827], [8.869, 8.301, 5.44], [3.308, 9.87, 10.368], [10.222, 1.77, 7.748], [1.076, 3.536, 12.556], [7.811, 2.811, 11.73], [7.415, 9.919, 13.253], [7.6, 8.695, 7.727], [8.901, 0.748, 9.812], [2.43, 9.941, 7.351], [9.342, 6.434, 11.05], [2.279, 2.763, 16.517], [2.469, 9.515, 16.085], [3.737, 7.467, 14.711], [6.214, 9.531, 23.202], [6.775, 4.381, 16.435], [2.741, 6.569, 16.832], [2.716, 9.533, 23.204], [8.35, 6.036, 17.37], [9.764, 5.858, 19.461], [1.671, 7.812, 15.633], [6.37, 0.748, 19.527], [4.461, 7.128, 21.2], [0.616, 8.011, 17.308], [9.573, 3.217, 19.069], [4.459, 3.13, 22.776], [9.712, 7.092, 23.161], [0.962, 9.852, 21.391], [2.712, 4.279, 23.214], [0.906, 8.764, 13.814], [6.21, 1.837, 23.147], [6.376, 8.671, 19.369], [2.713, 0.468, 21.671], [0.955, 1.882, 21.191], [6.214, 0.468, 21.674], [4.458, 1.877, 21.19], [9.981, 2.428, 14.388], [9.714, 0.472, 21.677], [9.714, 9.535, 23.209], [9.393, 0.593, 19.424], [4.464, 9.85, 21.385], [7.963, 1.881, 21.195], [4.464, 8.384, 22.781], [3.207, 1.575, 17.807], [7.837, 2.019, 19.106], [0.96, 3.13, 22.781], [1.114, 6.927, 18.992], [6.207, 4.279, 23.204], [0.141, 10.048, 18.284], [8.03, 7.429, 19.115], [4.775, 7.046, 16.311], [7.965, 8.384, 22.781], [2.446, 8.404, 19.474], [6.211, 5.719, 21.68], [2.711, 5.719, 21.686], [4.606, 4.887, 19.003], [1.629, 1.124, 13.55], [0.963, 8.386, 22.786], [9.711, 1.84, 23.152], [6.312, 3.367, 14.846], [1.768, 0.565, 18.718], [6.333, 5.797, 19.629], [9.713, 5.722, 21.687], [7.966, 7.13, 21.199], [8.83, 1.477, 15.674], [9.788, 8.374, 19.314], [3.885, 3.087, 18.805], [7.963, 4.604, 21.394], [7.967, 9.853, 21.388], [4.302, 10.072, 18.581], [2.713, 7.091, 23.157], [4.617, 0.961, 16.462], [2.708, 1.837, 23.142], [0.962, 4.606, 21.399], [6.216, 7.088, 23.152], [6.294, 10.1, 17.76], [7.556, 1.105, 17.284], [4.458, 4.601, 21.389], [7.961, 3.133, 22.781], [9.71, 4.281, 23.213], [2.595, 4.618, 16.105], [4.641, 7.096, 18.321], [0.959, 7.133, 21.203], [5.097, 3.355, 13.621], [3.761, 9.843, 13.781], [2.145, 4.638, 13.248], [7.752, 8.56, 17.265], [10.084, 10.808, 16.551], [4.027, 10.089, 15.565], [3.573, 4.091, 14.111], [7.659, 0.344, 14.55], [6.606, 6.379, 15.642], [2.076, 10.038, 13.146], [2.744, 5.676, 19.558], [9.614, 3.206, 10.083], [2.174, 9.67, 11.456], [4.644, 8.325, 13.411], [9.374, 7.522, 14.873], [4.305, 8.49, 19.525], [8.098, 7.31, 16.072], [5.29, 8.997, 16.248], [6.658, 3.586, 18.264], [4.672, 4.892, 16.814], [9.663, 4.56, 17.907], [0.883, 5.02, 17.424]]}, "run_times": ["melt and quench of 2 cells with the learned potential PET-MAD, 64 runs (166 atoms): 2,433 to 7,485 s each on 4 vCPUs (AMD EPYC, Intel Xeon).", "r²SCAN relaxation, 128 runs (166 atoms): 93 to 1,123 s each on 16 vCPUs (AMD EPYC, Intel Xeon).", "HSE06 single point, 4 runs (166 atoms): 483 to 681 s each on 16 vCPUs (AMD EPYC)."]}